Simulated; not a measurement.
{"formula": "Hg5CrO6", "space_group": "C2/c", "property": "effective masses", "method": {"name": "r²SCAN+U without spin–orbit coupling or phonons, as the bare bands' conductivity masses, averaged over each edge's carriers at 300 K", "program": "The DFT code and BoltzTraP2 26.3.1", "known_error": "We have no test on the edges of a gap that may lie between d levels, whose masses depend strongly on the functional and the U."}, "notes": ["A carrier's mass is the harmonic mean over directions.", "The distance to the next band is the least at one k-point, among the states within 0.1 eV of the edge.", "Coordinates of k are in the reciprocal axes of the conventional cell.", "The remaining notes are on the crystal's structure and ground state.", "In our tests on oxides, the gap in r²SCAN with a U missed measured ones by 0.5 eV on average, and was about as often too wide as too narrow."], "structure": {"cell": {"a": 11.245, "b": 11.748, "c": 6.677, "beta": 98.05}, "sites": [["Hg", "4a", 0, 0, 0], ["Hg", "8f", 0.1615, 0.226, 0.2909], ["Hg", "8f", 0.226, 0.4245, 0.1955], ["Cr", "4e", 0, 0.6824, 0.25], ["O", "8f", 0.0049, 0.2353, 0.5508], ["O", "8f", 0.1216, 0.3977, 0.791], ["O", "8f", 0.1428, 0.0506, 0.365]], "relaxed_in": "r²SCAN+U (U = 1 eV on Cr)", "starting_structure": "a measured one from the Crystallography Open Database"}, "values": {"electron_mass_mₑ": 0.41, "electron_masses_by_direction_mₑ": {"along b": 0.26, "at 8° from a": 0.34, "at 8° from the normal to the ab plane": 1.9}, "electron_density_of_states_mass_mₑ": 0.57, "effective_density_of_conduction_states_at_300_K_per_cm3": 1.1e+19, "conduction_bottom_at": "zone-boundary point k = (0, 1, 0)", "distance_to_the_next_conduction_band_eV": 0.6, "hole_mass_mₑ": 1.7, "hole_masses_by_direction_mₑ": {"at 21° from [101]": 1.2, "at 8° from [10−1]": 2.2, "along b": 2.2}, "hole_density_of_states_mass_mₑ": 2.2, "effective_density_of_valence_states_at_300_K_per_cm3": 8.2e+19, "valence_top_at": "near k = (0, 0.15, 0)", "distance_to_the_next_valence_band_eV": 0.06}, "ground_state": {"method": "r²SCAN+U", "program": "dft", "energy_above_hull_meV_per_atom": 0, "magnetic_order": "none"}, "run_times": {"this_property": ["r²SCAN+U single point with band energies, 7 runs (24 atoms, 96 k-points): from 24 s (bands at 1 k-point) to 2.5 min (bands at 277 k-points) on 16 vCPUs (Intel Xeon), summing to 9.8 min.", "BoltzTraP2, band interpolation and Boltzmann transport (24 atoms, 5 bands, 746 irreducible k-points): 24 s on 4 vCPUs (AMD EPYC).", "Together these used 2.6 vCPU-hours."]}}